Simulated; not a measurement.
{"formula": "C11H12Cl2", "space_group": "P-1", "property": "Bader charges", "method": {"name": "r²SCAN+rVV10, with Bader's analysis of the density", "program": "our DFT code", "known_error": "In our tests on over 100 crystals, our DFT code's and VASP's mean charges of an element differed by 0.01 e in the median, and by about 0.3 e at most, in perchlorates, where our DFT code's match a calculation with all the electrons."}, "notes": ["Sites are numbered by element in the order of the structure's list, and are given only where an element's atoms differ by 0.05 e or more.", "A Bader charge is not an oxidation state: in a salt it's usually smaller, and in an alloy it also counts how the atoms share the space.", "Our own script averages the atoms' charges, and gives any maximum of the density on a bond between two like atoms of a non-metal or metalloid to those atoms.", "The remaining notes are on the crystal's structure and ground state.", "In a crystal of molecules, the gap in r²SCAN+rVV10 was typically 35 to 45% narrower than by G₀W₀ in our tests."], "structure": {"cell": {"a": 6.702, "b": 8.674, "c": 9.675, "alpha": 81.61, "beta": 70.27, "gamma": 67.43}, "sites": [["C", "2i", 0.0226, 0.3834, 0.2975], ["C", "2i", 0.0523, 0.2348, 0.2416], ["C", "2i", 0.152, 0.8406, 0.2084], ["C", "2i", 0.1968, 0.3993, 0.3347], ["C", "2i", 0.2576, 0.0999, 0.2214], ["C", "2i", 0.2966, 0.9455, 0.1504], ["C", "2i", 0.3961, 0.7681, 0.2086], ["C", "2i", 0.401, 0.2652, 0.3162], ["C", "2i", 0.4315, 0.1165, 0.2594], ["C", "2i", 0.4328, 0.3643, 0.9008], ["C", "2i", 0.4386, 0.7435, 0.3554], ["H", "2i", 0.0835, 0.7774, 0.7877], ["H", "2i", 0.1367, 0.5123, 0.6883], ["H", "2i", 0.1714, 0.5157, 0.3788], ["H", "2i", 0.2619, 0.3681, 0.916], ["H", "2i", 0.3144, 0.8393, 0.4336], ["H", "2i", 0.3464, 0.9543, 0.031], ["H", "2i", 0.3931, 0.2552, 0.6593], ["H", "2i", 0.408, 0.987, 0.7561], ["H", "2i", 0.4336, 0.6221, 0.4034], ["H", "2i", 0.4399, 0.4872, 0.8605], ["H", "2i", 0.4603, 0.3412, 1.0078], ["H", "2i", 0.4626, 0.7248, 0.6537], ["Cl", "2i", 0.0676, 0.1121, 0.6233], ["Cl", "2i", 0.0688, 0.7704, 0.0812]], "relaxed_in": "r²SCAN+rVV10", "starting_structure": "a measured one from the Crystallography Open Database"}, "values": {"mean_charges_e": {"C": 0.0, "H": 0.04, "Cl": -0.23}, "charges_of_unlike_sites_e": {"C1": -0.03, "C2": -0.04, "C3": 0.18, "C4": -0.03, "C5": 0.0, "C6": -0.03, "C7": 0.04, "C8": -0.05, "C9": -0.05, "C10": -0.01, "C11": -0.01, "H1": 0.05, "H2": 0.05, "H3": 0.05, "H4": 0.03, "H5": 0.04, "H6": 0.08, "H7": 0.03, "H8": 0.06, "H9": 0.0, "H10": 0.02, "H11": 0.04, "H12": 0.04}, "mean_basin_volumes_Å3": {"C": 9.9, "H": 6.5, "Cl": 28.4}}, "ground_state": {"method": "r²SCAN+rVV10", "program": "our DFT code", "energy_above_hull_meV_per_atom": 160, "magnetic_order": "none"}, "run_times": {"this_property": ["Our DFT code, r²SCAN+rVV10 single point with Bader charges (50 atoms, 90 k-points): 23 s on 16 vCPUs (AMD EPYC)."]}}